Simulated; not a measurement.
{"formula": "AcOBr", "space_group": "P4/nmm", "property": "Seebeck coefficient against doping and temperature", "of": {"carriers": "electrons"}, "method": {"name": "Boltzmann equation at a constant relaxation time, on r²SCAN's bands with spin–orbit coupling", "program": "The DFT code and BoltzTraP2 26.3.1", "known_error": "In our only tests with gaps over 1 eV in r²SCAN, on three oxides and TiCoSb, whose gaps reach 2.2 eV, it fell short of all 14 measured coefficients, typically by a third."}, "notes": ["BoltzTraP2 interpolated the bands from 96 k-points that symmetry leaves distinct, and misses further points near the edges by about 1 meV.", "Each mass is that of one parabolic band with as many electrons and the same conductivity or Seebeck coefficient.", "The values without an axis are for grains of all orientations side by side.", "While one sign of carrier conducts, the coefficient depends on how the relaxation time changes with energy, and not on its length. The second set of values has scattering in proportion to the density of states, which in doped crystals missed measurements by more, nearly always falling short, and sometimes had the wrong sign.", "The highest power factor is sought among the dopings of 10¹⁷ to 10²¹ per cm³ that give the coefficient the carriers' own sign, and leave the Fermi level within 0.5 eV of the gap.", "Doping only moves the Fermi level in the static crystal's bands, which is crude at 10²¹ per cm³. Phonon drag and polarons are left out, and whether the crystal can be so doped or so heated isn't calculated.", "The remaining notes are on the crystal's structure and ground state.", "The gap in r²SCAN is typically 20 to 30% too narrow, by our tests.", "With spin–orbit coupling a gap in r²SCAN is usually too narrow, so it needn't be nearer the real one than the gap without."], "caution": "Some of these results are doubtful; see the notes after them.", "structure": {"origin_choice": 2, "cell": {"a": 4.307, "c": 7.602}, "sites": [["Ac", "2c", 0.25, 0.25, 0.1642], ["O", "2a", 0.75, 0.25, 0], ["Br", "2c", 0.25, 0.25, 0.6363]], "relaxed_in": "r²SCAN", "starting_structure": "a measured one from the Crystallography Open Database"}, "values": {"net_doping_per_cm3": [1e+18, 1e+19, 1e+20, 1e+21], "seebeck_coefficient_microvolt_per_K": {"300 K": [-410, -219, -71, null], "600 K": [-500, -304, -128, null], "900 K": [-553, -356, -171, null]}, "seebeck_coefficient_with_scattering_by_density_of_states_microvolt_per_K": {"300 K": [-361, -176, -48, null], "600 K": [-452, -258, -92, null], "900 K": [-504, -308, -128, null]}, "seebeck_coefficient_by_axis_microvolt_per_K": {"a": {"300 K": [-410, -219, -71, null], "600 K": [-500, -304, -128, null], "900 K": [-553, -356, -171, null]}, "c": {"300 K": [-410, -218, -71, null], "600 K": [-499, -303, -127, null], "900 K": [-550, -353, -167, null]}}, "conductivity_over_relaxation_time_1e18_per_ohm_m_s": {"300 K": [0.056, 0.56, 5.4, null], "600 K": [0.055, 0.55, 5.4, null], "900 K": [0.054, 0.53, 5.3, null]}, "conductivity_over_relaxation_time_by_axis_1e18_per_ohm_m_s": {"a": {"300 K": [0.066, 0.66, 6.5, null], "600 K": [0.065, 0.65, 6.4, null], "900 K": [0.064, 0.64, 6.3, null]}, "c": {"300 K": [0.034, 0.34, 3.3, null], "600 K": [0.034, 0.34, 3.3, null], "900 K": [0.033, 0.33, 3.2, null]}}, "fermi_level_above_the_conduction_band_bottom_eV": {"300 K": [-0.06, 0.01, 0.14, null], "600 K": [-0.17, -0.04, 0.13, null], "900 K": [-0.3, -0.12, 0.1, null]}, "conductivity_mass_in_electron_masses": {"300 K": [0.51, 0.51, 0.52, null], "600 K": [0.52, 0.52, 0.53, null], "900 K": [0.53, 0.53, 0.54, null]}, "seebeck_mass_in_electron_masses": {"300 K": [0.52, 0.52, 0.53, null], "600 K": [0.53, 0.53, 0.53, null], "900 K": [0.53, 0.53, 0.53, null]}, "highest_power_factor_over_relaxation_time_1e10_W_per_m_K2_s": {"300 K": 3.2, "600 K": 8.8, "900 K": 16}, "doping_at_that_power_factor_per_cm3": {"300 K": 3e+19, "600 K": 9e+19, "900 K": 2e+20}, "seebeck_coefficient_at_that_power_factor_microvolt_per_K": {"300 K": -130, "600 K": -136, "900 K": -136}, "gap_of_these_bands_eV": 4.56}, "ground_state": {"method": "r²SCAN", "program": "dft", "energy_above_hull_meV_per_atom": 0, "magnetic_order": "none"}, "notes_on_the_results": {"notes": ["The bands have a gap of 4.56 eV, against a gap of 4.73 eV without spin–orbit coupling. r²SCAN puts empty f bands too low and filled ones too high, so these results would be unreliable if the narrow f bands of Ac lay near a band edge, which this calculation doesn't tell.", "Within 0.3 eV of their bottom, the conduction bands have minima at Γ (one valley).", "A null Seebeck coefficient at one doping is where the Fermi level would lie over 0.5 eV beyond the gap, which wasn't calculated."]}, "run_times": {"this_property": ["r²SCAN+SOC single point with band energies, 2 runs (6 atoms, 64 k-points): 21 s (bands at 40 k-points) and 35 s (bands at 61 k-points) on 16 vCPUs (Intel Xeon).", "r²SCAN+SOC single point with band energies (6 atoms, 64 k-points, bands at 19 k-points): 58 s on 4 vCPUs (Intel Xeon).", "BoltzTraP2, band interpolation and Boltzmann transport (6 atoms, 9 bands, 96 irreducible k-points): 5 s on 4 vCPUs (AMD EPYC).", "BoltzTraP2, band interpolation and search for valleys (6 atoms, 9 bands, 96 irreducible k-points): 3 s on 4 vCPUs (AMD EPYC).", "Together these used 19 vCPU-minutes."]}}